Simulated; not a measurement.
{"formula": "NiPd5Zn6", "space_group": "Cmmm", "property": "orbital make-up of the electronic states", "method": {"name": "r²SCAN, with Löwdin's projections of the states", "program": "our DFT code", "known_error": "In our tests on 61 crystals, our DFT code and VASP agreed within 0.05 eV on a centre and 1 point on a share nine times in ten, but another choice of orbitals often changes a share by 10 to 60% of itself, and typically moves a centre by 0.1 eV, or by 0.3 for an early metal's d and 0.7 for a metal's p."}, "notes": ["Our DFT code projects the states on free atoms' orbitals, made orthogonal by Löwdin's method, and our own script averages over energy, so counts and shares are approximate.", "A shell's centre is the mean energy of the middle 80% of its filled states, over all its element's atoms, and its marks are the means around their 10% and 90% points. Its count includes its share of the bonds, so a formally empty shell has one too.", "In our tests against measurement (in arXiv:1505.05245 and arXiv:2007.11150), r²SCAN put the d states of Zn and Cd 1.6 to 3.2 eV too high.", "Energies are from the Fermi level, and states are counted down to −12 eV, or −17 for Zn 3d. A shell may have gaps between its marks, so its centre is a mean and needn't be a level. Weight in a distant band can pull a mark far out, and the centre too.", "Densities of states are of both spins, and are converged to about 5%, except beside narrow peaks and in dips. Those at the Fermi level are averaged over about 0.1 eV, so beside a steep edge they take in its tail."], "caution": "Some of these results are doubtful; see the notes after them.", "structure": {"cell": {"a": 4.04, "b": 12.128, "c": 6.642}, "sites": [["Ni", "2a", 0, 0, 0], ["Pd", "2d", 0, 0, 0.5], ["Pd", "4i", 0, 0.3358, 0], ["Pd", "4j", 0, 0.3327, 0.5], ["Zn", "4l", 0, 0.5, 0.2439], ["Zn", "8n", 0, 0.1635, 0.2454]], "relaxed_in": "r²SCAN", "starting_structure": "a calculated one from the Alexandria database"}, "values": {"filled_shells": {"Ni 3d": {"electrons_per_atom": 9.1, "centre_eV": -1.6, "lower_mark_eV": -3.2, "upper_mark_eV": -1.0}, "Pd 4d": {"electrons_per_atom": 9.6, "centre_eV": -3.42, "lower_mark_eV": -5.7, "upper_mark_eV": -1.9}, "Zn 3d": {"electrons_per_atom": 10.0, "centre_eV": -7.51, "lower_mark_eV": -7.9, "upper_mark_eV": -6.7}}, "states_at_the_fermi_level_per_eV_per_atom": 0.22, "mean_states_per_eV_per_atom_in_ranges_from_the_fermi_level": {"−1.5 to 0 eV": 0.51, "−0.3 to 0 eV": 0.22, "0 to 0.3 eV": 0.25, "0 to 1.5 eV": 0.31}, "shares_at_the_fermi_level_percent": {"Pd 4d": 20, "Ni 3d": 13, "Zn 3d": 2, "the rest": 66}, "states_at_the_fermi_level_per_eV_per_atom_of_its_element": {"Ni 3d": 0.33, "Pd 4d": 0.1, "Zn 3d": 0.007}}, "ground_state": {"method": "r²SCAN", "program": "our DFT code", "energy_above_hull_meV_per_atom": 17, "magnetic_order": "none"}, "notes_on_the_results": {"notes": ["Within 1.5 eV of the Fermi level the density of states, per eV and atom and averaged over about 0.1 eV, is highest (1.54) at the lower end of that range. Within 1.5 eV of the Fermi level it is lowest (0.21) at −0.25 eV.", "The rest of the states lies in shells that aren't named, such as most elements' outer s, or in no orbital, as between the atoms. At the Fermi level it is so large that the named shells are a poor description. Most metals' empty p shells aren't projected on, so their neighbours' counts and shares take in part of that weight."]}, "run_times": {"this_property": ["Our DFT code, r²SCAN single point with density of states (12 atoms, 486 k-points, 2,890-point k-mesh for the density of states): 46 s on 16 vCPUs (AMD EPYC)."]}}